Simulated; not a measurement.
{"formula": "K2TeI6", "space_group": "P2_1/c", "property": "point defect", "of": {"defect": "Co on Te's site"}, "method": {"name": "r²SCAN+rVV10 supercell at one k-point, searched from several starting structures in PBEsol, corrected for its size, and set against HSE06's band edges", "program": "VASP 6.6.1, with our DFT code for the band edges and the permittivity, and pydefect 0.10.1 for the correction", "known_error": "Twenty-nine levels of Ti to Cu, nearly all in tetrahedral semiconductors, were 0.2 eV from measured ones on average, but both in gaps of over 3.5 eV were 0.8 too high; formation energies were 0.5 eV off for Schottky and Frenkel pairs, nearly all in halides, and a like calculation of neutral oxygen vacancies was 0.8 eV off."}, "notes": ["Charges from +3 to −3 were calculated, in a supercell of 54 atoms whose images lie 11.4 Å apart. There, at one mean-value k-point, away from Γ, VASP relaxed 33 defect structures with PBEsol, and then, with r²SCAN+rVV10, the best at each charge that the defect held. A relaxation stops, often at its first step in the second functional, once it is predicted to gain under 4 meV more in the first or 8 meV in the second, and that gain is counted. One that runs out of steps may have up to 50 meV left. The size correction (after Kumagai and Oba) uses a static permittivity of 8.2 to 8.8 by axis.", "Only the nearest neighbours are listed, so longer bonds may be left out.", "The remaining notes are on the crystal's structure and ground state.", "The gap of a halide in r²SCAN+rVV10 is typically 25 to 35% too narrow, by our tests.", "With spin–orbit coupling a gap in r²SCAN+rVV10 is usually too narrow, so it needn't be nearer the real one than the gap without."], "caution": "Some of these results are doubtful; see the notes after them.", "structure": {"cell": {"a": 7.889, "b": 8.269, "c": 13.759, "beta": 124.45}, "sites": [["K", "4e", 0.2818, 0.0854, 0.7532], ["Te", "2a", 0, 0, 0], ["I", "4e", 0.1636, 0.0047, 0.2533], ["I", "4e", 0.2307, 0.6976, 0.0382], ["I", "4e", 0.3529, 0.1968, 0.0466]], "relaxed_in": "r²SCAN+rVV10", "starting_structure": "a calculated one from the Materials Project"}, "values": {"stable_charges": null, "transition_levels": null, "formation_energy_with_fermi_level_at_valence_band_top_eV": null, "formation_energy_with_fermi_level_in_mid_gap_eV": null}, "ground_state": {"method": "r²SCAN+rVV10", "program": "our DFT code", "energy_above_hull_meV_per_atom": 0, "magnetic_order": "none"}, "notes_on_the_results": {"notes": ["The band edges are HSE06's, by our DFT code, 2.2 eV apart. Aligned by the mean electrostatic potential, HSE06's valence-band top lies 0.21 eV below r²SCAN+rVV10's, and its conduction-band bottom 0.15 eV above r²SCAN+rVV10's, whose gap is 1.81 eV with the supercell's settings. These values leave out spin–orbit coupling, which narrows the ground state's gap by 0.24 eV. Unless it is said below, a deep level stays put while those edges move, so its depth changes by that edge's shift.", "The defect's levels aren't settled, since at a charge of +1 a run didn't finish or didn't settle, and at a charge of +3 and −3 the whole cell rearranged. Started from the same rearrangement, the perfect supercell gains nothing that matters in PBEsol, so the rearrangement is the defect's own, and reaches too far for this cell.", "The study goes on without counting those runs of the defect, so none of the numbers below is settled. That leaves no calculated state at a charge of +3 and −3, though one there may be stable. It may lie far lower, so any formation energy below may be far too high, and any charge beyond those that were calculated is a guess. As the Fermi level rises through the gap, the defect's charge goes from 0 to −1, then −2. (0/−1) lies 1.00 eV above the valence-band top and 1.17 eV below the conduction-band bottom: its hole traps itself on a pair of I that were 3.72 Å apart. That comes from the closed shell's own orbital, counted from the band edge, which avoids the self-interaction that spreads such a carrier. This level moves with that edge, so HSE06's shift is no part of its depth. (−1/−2) lies 1.58 eV above the valence-band top and 0.59 eV below the conduction-band bottom.", "At a charge of −1, it has 6 I at 2.65 Å, where Te had 6 I at 2.96 Å. At a charge of −2, with three unpaired electrons and 89% of the atoms' spin on one Co, it has 6 I at 2.81 to 2.84 Å, where Te had 6 I at 2.96 Å. At a charge of 0 the defect has the trapped hole. It is shared by two I, which close from 3.72 to 3.43 Å and hold 34% and 26% of its orbital.", "Formation energy, not settled: 1.33 eV with the Fermi level in mid-gap (1.42 eV at the valence-band top and −0.34 eV at the conduction-band bottom), with chemical potentials, counted from the elements at 0 K, of −0.58 eV for Co and 0.00 eV for Te, in equilibrium with elemental Te, solid KI from the Materials Project and solid CoTe₂ from the Materials Project. By these energies the crystal can't form from I₂ at 1000 K and 1 bar (−1.06 eV for I), so the growth that needs the least of that gas is taken, whether or not it is the best. Where the energy is below zero, the defect would form until it had moved the Fermi level.", "At a charge of 0 the defect can capture an electron from the conduction-band bottom, which frees 1.17 eV. Its luminescence isn't settled, since its levels aren't, so these numbers are only for information. The atoms then move, by 7.5 amu^½ Å in mass-weighted distance, and give 0.42 eV to phonons, so the emission peaks at 0.75 eV. Of that relaxation, 0.12 eV is the correction for the cell's size, mostly for the ions' polarisation beyond it. The motion and its forces are only those within the cell. By the forces that set off that motion, the phonons' mean energy is 13 meV, and so the Huang–Rhys factor is 32. That makes the band 0.18 eV wide at half its height in the cold, and 0.35 eV at 300 K. The two states' parabolas cross 0.33 eV up, which is the classical barrier to capture without light. Any error in HSE06's gap passes into these energies.", "At a charge of +3, +1 and −3 at least one starting structure didn't settle, or rearranged the whole cell, and is left out. Where Co has a partly filled d or f shell, its levels are less sure, since r²SCAN misplaces such a shell.", "These further numbers aren't settled. A state at a charge of +1 isn't counted, since this method can't put a further, loosely held hole on the same footing as the trapped first one. States at a charge of +3 and −3 aren't counted, since the whole cell rearranged. If they are counted, then by r²SCAN+rVV10's own states, at +3, +2, +1, 0, −1, −2 and −3, without the trapped one, (+1/0) lies 0.10 eV above the valence-band top, the uncounted state at a charge of +3 misses being stable by 0.39 eV and the uncounted state at a charge of −3 misses being stable by 0.74 eV.", "The remaining notes are on the crystal's structure and ground state.", "Only estimates put some other structures of this formula higher, so one may still be lower. They rest partly on a stored DFT result in our DFT code's r²SCAN, shifted by a fit to the scale of our DFT code's r²SCAN+rVV10, and partly on a structure that a learned potential relaxed, and DFT didn't.", "The ground state's band edges weren't searched for again with spin–orbit coupling, so its gap with that may be too wide."]}, "run_times": {"this_property": ["Our DFT code, r²SCAN single point (18 atoms, 18 k-points): 20 s on 4 vCPUs (AMD EPYC).", "Our DFT code, r²SCAN single point (18 atoms, 60 k-points): 16 s on 16 vCPUs (AMD EPYC).", "Our DFT code, r²SCAN single point with band energies, 6 runs (18 atoms): from 9 s (36 k-points, bands at 4 k-points) to 25 s (18 k-points, bands at 56 k-points) on 16 vCPUs (AMD EPYC), summing to 86 s.", "Our DFT code, HSE06 single point with band energies (18 atoms, 18 k-points, bands at 4 k-points): 3.4 min on 32 vCPUs (AMD EPYC).", "Our DFT code, r²SCAN DFPT Γ-point phonons, permittivity and Born charges with their ground state (18 atoms, 24 k-points, further k-points of its own for the field's response): 3.5 min on 16 vCPUs (Intel Xeon).", "pydefect, finite-size charge corrections, 45 runs: 1 to 6 s each on 4 vCPUs, summing to 2.0 min.", "Its runs, timed or not, include those on the perfect crystal, and any on an element, but not those behind its hull of competing phases."]}}